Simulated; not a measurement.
{"title": "GaCH₃(g) + H* → GaH(CH₃)*, at a surface P atom on H-covered GaP(001)-2×2", "sort": "insertion in a surface bond", "process": "epitaxy on GaP from the vapour, or its doping, pretreatment or contamination", "equation": "GaCH₃(g) + H* → GaH(CH₃)*", "surface": "H-covered GaP(001)-2×2: rows of P dimers. One atom of each dimer bears H. The site is a surface P atom. In the equation, * marks a group on the surface.", "molecules": ["monomethylgallium"], "series": [{"series": "insertion in a surface bond, as the crystal changes (reaction: GaCH₃(g) + H* → GaH(CH₃)*; face: (001)-2×2; cover of the other sites: H; at a surface P atom)", "what_changes": "the crystal", "here": "GaP"}, {"series": "insertion in a surface bond, as the reaction changes (crystal: GaP; face: (001)-2×2; cover of the other sites: H; at a surface P atom)", "what_changes": "the reaction", "here": "GaCH₃(g) + H* → GaH(CH₃)*"}], "method": {"slab": "The slab has 7 atomic layers, and was built at the bulk's r²SCAN+rVV10 lattice constants. Its lowest two layers are held, as is the underside's ending of H on three dangling bonds in four. The top's reconstruction and cover were chosen, and weren't tested against others. For this record DFT relaxed all but the 28 held atoms of the slab's 72 (Ga₂₄P₃₂H₁₆), in a periodic cell of 10.87 by 10.87 Å at 90° (1.18 nm²) that is 27.5 Å high.", "dft": "Plane-wave PAW DFT in our DFT code, with a cutoff of 510 eV (around which the plane waves fade out), a 2×2 mesh of k-points shifted from Γ by 0.5 and 0.5 of a step, Gaussian smearing of 0.02 eV and a dipole correction. Each gas is one molecule in a box, at the same cutoff. Structures were converged on r²SCAN+rVV10's own forces, to 0.03 eV/Å unless a doubt says otherwise, by our optimiser, in which a learned potential only chooses the next point. Each energy is then a single point with a search for lower electronic states, magnetic ones included. The values in HSE06-D3(BJ), rev-vdW-DF2, RPBE and ωB97M-V are such single points on r²SCAN+rVV10's structures, and not those methods' own minima or saddles. RPBE has no dispersion term, so can put a state that dispersion binds, as it does a large adsorbed molecule, far too high.", "search": "Paths were searched with the potential PET-MAD (PET-MAD-S 1.6, learned from r²SCAN without spin), with D3(BJ) added. From 1 choice of reacting atoms it relaxed 112 poses with the bonds half made, tried to climb from 16 of them to saddles, and drove the bonds from 10 other starts, and found 11 paths, repeats included. 5 of the lowest paths were then tried in DFT. The record gives one that runs downhill from the gas if there is one, and otherwise the lowest, preferring those without side reactions. Each saddle has a negative curvature in DFT, and was followed down on both sides. A lower path, or another reaction altogether, may exist. Any barrier between the gas and the path's start wasn't searched for in DFT.", "zero_point_terms": "They are harmonic, from the vibrations of 10 atoms at and around the reacting bonds, with all the others held. Each is for r²SCAN+rVV10's own states, and needn't suit a method whose value is between others.", "warnings": "The optimiser's points go through the program's interface for dynamics, which can warn of a trajectory's energy whenever the search jumps to an unrelated structure. A real change of electronic state at a given structure shows against its single point, and is then listed as a doubt."}, "known_errors": ["This sort of step hasn't been checked against measurements. Where 17 of our saddles' energies from the gas were set against experiments, mostly for small molecules on silicon and metals, r²SCAN+rVV10 was off by 0.38 eV on average (70% of their mean size), and too low in 16. On the same structures the error was 0.30 eV (55%) in rev-vdW-DF2, 0.28 eV (51%) in RPBE.", "In 94 random steps of this kind, a second search with two to four times the tries found a path more than 0.1 eV lower, or one with no barrier, in 6, where barriers averaged 1.0 eV. Six slower ones hadn't ended, and neither search can find a mechanism that wasn't among its routes.", "On our structures, mostly of non-metals, VASP's single points repeated 133 of r²SCAN+rVV10's barriers to 0.008 eV on average (1% of their mean size), and 159 reaction energies to 0.012 eV (1%). A finer k-mesh moved such values by under 0.01 eV on average (under 1%), and by 0.17 eV at most.", "Energies are electronic ones, extrapolated to no smearing, with no zero-point, thermal or entropy terms and no spin–orbit coupling. They hold for this slab and coverage, and the slab's size wasn't varied for this case."], "reacting_bonds": {"site_and_mechanism": "the Ga atom enters the P–H bond", "bonds_to_form": ["Ga73–P4", "Ga73–H71"], "bonds_to_break": ["P4–H71"]}, "outcome": "One saddle was found on the path.", "values": [{"quantity": "barrier", "definition": "The energy of the saddle less that of the adsorbed complex. The path itself starts 0.21 eV above the latter, and no barrier between those two was calculated.", "eV": {"r²SCAN+rVV10": 0.53, "HSE06-D3(BJ)": 0.65, "rev-vdW-DF2": 0.54, "RPBE": 0.46, "ωB97M-V": 0.82}, "agreement": "The slab's 4 methods with dispersion span 0.29 eV, or 55% of r²SCAN+rVV10's value.", "zero_point_term_to_add_eV": {"r²SCAN+rVV10": -0.09}}, {"quantity": "saddle's energy from the gas", "definition": "The energy of the saddle less that of the reactants apart. It's negative where the saddle lies below the gas's level.", "eV": {"r²SCAN+rVV10": -0.36, "HSE06-D3(BJ)": -0.28, "rev-vdW-DF2": -0.2, "RPBE": 0.37, "ωB97M-V": 0.33}, "agreement": "The slab's 4 methods with dispersion disagree on the sign, and span 0.69 eV, or 192% of r²SCAN+rVV10's value. RPBE, without dispersion, has the opposite sign to r²SCAN+rVV10.", "zero_point_term_to_add_eV": {"r²SCAN+rVV10": -0.03}}, {"quantity": "reverse barrier", "definition": "The energy of the saddle less that of the path's end.", "eV": {"r²SCAN+rVV10": 1.45, "HSE06-D3(BJ)": 1.52, "rev-vdW-DF2": 1.24, "RPBE": 1.25, "ωB97M-V": 1.81}, "agreement": "The slab's 4 methods with dispersion span 0.57 eV, or 39% of r²SCAN+rVV10's value.", "zero_point_term_to_add_eV": {"r²SCAN+rVV10": -0.08}}, {"quantity": "adsorption energy", "definition": "The energy of the adsorbed complex less that of the reactants apart. It's negative where the gas binds, before it reacts. Only places near the reacting sites were searched.", "eV": {"r²SCAN+rVV10": -0.89, "HSE06-D3(BJ)": -0.93, "rev-vdW-DF2": -0.74, "RPBE": -0.09, "ωB97M-V": -0.5}, "agreement": "The slab's 4 methods with dispersion agree on the sign, and span 0.43 eV, or 48% of r²SCAN+rVV10's value. RPBE, without dispersion, has the same sign as r²SCAN+rVV10.", "zero_point_term_to_add_eV": {"r²SCAN+rVV10": 0.06}}, {"quantity": "reaction energy", "definition": "The energy of the path's end less that of the reactants apart. It's negative where the step releases energy. The product is the minimum in which this path ends, and may not be the lowest.", "eV": {"r²SCAN+rVV10": -1.81, "HSE06-D3(BJ)": -1.8, "rev-vdW-DF2": -1.44, "RPBE": -0.88, "ωB97M-V": -1.48}, "agreement": "The slab's 4 methods with dispersion agree on the sign, and span 0.37 eV, or 20% of r²SCAN+rVV10's value. RPBE, without dispersion, has the same sign as r²SCAN+rVV10.", "zero_point_term_to_add_eV": {"r²SCAN+rVV10": 0.05}}], "rate_constants": {"about": "log₁₀ of rates in s⁻¹ over one saddle at one site, by harmonic transition-state theory. Each takes its method's energies, and r²SCAN+rVV10's quantum vibrations of the atoms that the zero-point terms cover, with those under 50 cm⁻¹ raised to that. The spread is that of the methods with dispersion. It isn't the whole error, since tunnelling, other paths, anharmonic motion and the other atoms' entropy are left out. None is given where a barrier is too low for the theory, or from a molecule that the method binds by under 3kT. They haven't been checked against measurements, and aren't rates of growth or etching.", "tables": [{"of": "From the gas over the saddle. It's for a free site and an ideal gas at 1 Torr, and holds while adsorbed molecules mostly desorb again. None is given where they would mostly fill the site.", "rates": [{"celsius": 400, "log10_per_second": {"r²SCAN+rVV10": null, "HSE06-D3(BJ)": 4.3, "rev-vdW-DF2": 3.7, "RPBE": -0.5, "ωB97M-V": -0.2}}, {"celsius": 550, "log10_per_second": {"r²SCAN+rVV10": 4.5, "HSE06-D3(BJ)": 4.0, "rev-vdW-DF2": 3.5, "RPBE": 0.1, "ωB97M-V": 0.3}, "spread_in_decades": 4.2}, {"celsius": 700, "log10_per_second": {"r²SCAN+rVV10": 4.3, "HSE06-D3(BJ)": 3.9, "rev-vdW-DF2": 3.4, "RPBE": 0.5, "ωB97M-V": 0.7}, "spread_in_decades": 3.6}]}, {"of": "From the adsorbed complex over the saddle. The molecule can desorb instead, so this doesn't rank gases by how readily they react.", "rates": [{"celsius": 400, "log10_per_second": {"r²SCAN+rVV10": 9.3, "HSE06-D3(BJ)": 8.5, "rev-vdW-DF2": 9.3, "RPBE": null, "ωB97M-V": 7.2}, "spread_in_decades": 2.1}, {"celsius": 550, "log10_per_second": {"r²SCAN+rVV10": 10.0, "HSE06-D3(BJ)": 9.3, "rev-vdW-DF2": 9.9, "RPBE": null, "ωB97M-V": 8.2}, "spread_in_decades": 1.8}, {"celsius": 700, "log10_per_second": {"r²SCAN+rVV10": 10.4, "HSE06-D3(BJ)": 9.8, "rev-vdW-DF2": 10.4, "RPBE": null, "ωB97M-V": 8.9}, "spread_in_decades": 1.5}]}, {"of": "Backwards from the path's end over the saddle.", "rates": [{"celsius": 400, "log10_per_second": {"r²SCAN+rVV10": 2.8, "HSE06-D3(BJ)": 2.3, "rev-vdW-DF2": 4.4, "RPBE": 4.3, "ωB97M-V": 0.1}, "spread_in_decades": 4.3}, {"celsius": 550, "log10_per_second": {"r²SCAN+rVV10": 4.8, "HSE06-D3(BJ)": 4.3, "rev-vdW-DF2": 6.0, "RPBE": 5.9, "ωB97M-V": 2.5}, "spread_in_decades": 3.5}, {"celsius": 700, "log10_per_second": {"r²SCAN+rVV10": 6.1, "HSE06-D3(BJ)": 5.7, "rev-vdW-DF2": 7.1, "RPBE": 7.1, "ωB97M-V": 4.2}, "spread_in_decades": 2.9}]}]}, "states": {"about": "All of these are r²SCAN+rVV10's, unless a key names another method. An atom's number is its place in the cell, and a bonded neighbour is any atom within about 1.3 times the sum of the covalent radii, which at a saddle can be a mere contact. Energies count from the surface before the step, with any arriving gas far away. An imaginary wavenumber is from DFT's curvature along a direction that the optimiser's model gave, so its size is a lower limit. Stiff vibrations are the harmonic ones above 1300 cm⁻¹, of the atoms around the reacting bonds alone. Bader's charges are left out where their basins were doubtful, and on a slab with covalent bonds between like atoms, where their signs can mislead. Löwdin's are on another scale, and are too positive by the electrons that their orbitals miss, as their mean shows. A slab's gap and edges are those of the whole thin slab at its k-points, surface states and underside included, so they aren't the material's own. Those points omit Γ, so they can overstate even the slab's gap, and serve only to compare states. Where a molecule has no bound empty level, its LUMO is a state of its box. The dipole is the whole cell's, and is positive where its positive end is on top.", "in_order": [{"state": "the surface before the step", "is": "a minimum", "lengths_Å": {"P4–H71": 1.41}, "stiff_vibrations_per_cm": [2400], "bonded_neighbours_Å": {"P4": "H71 1.41, P5 2.24, Ga14 2.42, Ga12 2.42", "H71": "P4 1.41"}, "loewdin_charges_e": {"P4": 0.18, "H71": 0.06, "mean of all atoms": 0.03}, "gap_eV": {"r²SCAN+rVV10": 1.9, "HSE06-D3(BJ)": 2.47}, "band_edges_from_the_vacuum_eV": {"r²SCAN+rVV10": {"highest_filled": -5.06, "lowest_empty": -3.16}, "HSE06-D3(BJ)": {"highest_filled": -5.36, "lowest_empty": -2.89}}, "dipole_e_Å": -0.25}, {"state": "the arriving gas", "is": "a molecule of GaCH₃", "stiff_vibrations_per_cm": [1423, 1423, 2990, 3071, 3072], "bonded_neighbours_Å": {"Ga73": "C74 2.02"}, "loewdin_charges_e": {"Ga73": 0.39, "mean of all atoms": 0.03}, "homo_lumo_gap_eV": {"r²SCAN+rVV10": 3.1, "HSE06-D3(BJ)": 3.63}}, {"state": "the adsorbed complex", "is": "a minimum off the path, the lowest that was found with the gas whole, which may lie at another site", "energy_eV": -0.89, "lengths_Å": {"Ga73–P6": 2.46, "Ga73–Ga14": 3.17}, "stiff_vibrations_per_cm": [1424, 1433, 2407, 3006, 3087, 3108], "bonded_neighbours_Å": {"P6": "Ga15 2.35, Ga14 2.39, Ga73 2.46, P8 2.39", "Ga14": "P22 2.33, P6 2.39, P20 2.40, P4 2.42", "Ga73": "C74 2.00, P6 2.46"}, "loewdin_charges_e": {"P6": -0.06, "Ga14": 0.1, "Ga73": 0.27, "mean of all atoms": 0.03}, "gap_eV": {"r²SCAN+rVV10": 1.65, "HSE06-D3(BJ)": 2.04}, "dipole_e_Å": -0.16, "other_bonds_since_the_reactants": "P6–Ga73 formed"}, {"state": "the path's start", "is": "a minimum", "energy_eV": -0.68, "lengths_Å": {"Ga73–P4": 3.6, "Ga73–H71": 2.81, "P4–H71": 1.42}, "other_bonds_since_the_reactants": "P6–Ga73 formed"}, {"state": "the saddle", "is": "a saddle", "energy_eV": -0.36, "lengths_Å": {"Ga73–P4": 3.24, "Ga73–H71": 1.75, "P4–H71": 1.73}, "angles_deg": {"H71–P4–Ga73": 22, "P4–H71–Ga73": 137}, "imaginary_wavenumber_per_cm": 462, "stiff_vibrations_per_cm": [1434, 1444, 3009, 3091, 3119], "bonded_neighbours_Å": {"P4": "H71 1.73, P5 2.25, Ga14 2.39, Ga12 2.44", "H71": "P4 1.73, Ga73 1.75", "Ga73": "H71 1.75, C74 2.00, P6 2.48"}, "loewdin_charges_e": {"P4": 0.05, "H71": 0.0, "Ga73": 0.32, "mean of all atoms": 0.03}, "gap_eV": {"r²SCAN+rVV10": 1.56, "HSE06-D3(BJ)": 1.97}, "dipole_e_Å": -0.2, "other_bonds_since_the_reactants": "P6–Ga73 formed"}, {"state": "the path's end", "is": "a minimum", "energy_eV": -1.81, "lengths_Å": {"Ga73–P4": 2.44, "Ga73–H71": 1.55, "P4–H71": 3.29}, "stiff_vibrations_per_cm": [1443, 1446, 1971, 3022, 3105, 3117], "bonded_neighbours_Å": {"P4": "P5 2.26, Ga14 2.39, Ga73 2.44, Ga12 2.46", "H71": "Ga73 1.55", "Ga73": "H71 1.55, C74 1.96, P4 2.44, P6 2.64"}, "loewdin_charges_e": {"P4": -0.03, "H71": -0.09, "Ga73": 0.46, "mean of all atoms": 0.03}, "gap_eV": {"r²SCAN+rVV10": 1.86, "HSE06-D3(BJ)": 2.41}, "dipole_e_Å": -0.27, "other_bonds_since_the_reactants": "P6–Ga73 formed"}]}, "structures": {"about": "Positions in Å of the reacting groups and the atoms that hold them, with the vacuum along +z. The slab is periodic in its plane, so two bonded atoms may be printed a cell apart. The minima and saddles are r²SCAN+rVV10's.", "the path's start": "P4 6.19 4.74 14.86; P5 4.64 6.32 15.17; P6 8.99 7.40 15.09; Ga12 5.28 2.81 13.71; Ga14 8.11 5.67 13.72; H71 6.52 4.40 16.20; Ga73 8.49 6.07 17.29; C74 9.94 4.74 16.64; H75 10.79 5.23 16.16; H76 10.31 4.16 17.50; H77 9.52 4.01 15.93", "the saddle": "P4 6.24 4.72 15.02; P5 4.66 6.32 15.18; P6 8.97 7.39 15.01; Ga12 5.31 2.85 13.77; Ga14 8.00 5.61 13.67; H71 6.95 5.26 16.50; Ga73 8.48 5.98 17.00; C74 10.20 4.98 17.14; H75 11.04 5.55 16.75; H76 10.40 4.71 18.18; H77 10.10 4.04 16.58", "the path's end": "P4 6.29 4.79 15.01; P5 4.65 6.34 15.17; P6 8.94 7.30 15.02; Ga12 5.34 2.87 13.82; Ga14 8.00 5.63 13.56; H71 7.15 6.50 17.69; Ga73 7.88 5.57 16.69; C74 9.35 4.31 16.95; H75 10.12 4.75 17.58; H76 9.00 3.39 17.42; H77 9.80 4.04 15.99"}, "run_times": ["relaxations with the learned potential PET-MAD and D3(BJ) (72 atoms): 20 s on 8 vCPUs (AMD EPYC).", "search for the step's paths with the learned potential PET-MAD and D3(BJ) (77 atoms): 1,103 s on 16 vCPUs (AMD EPYC).", "r²SCAN+rVV10 relaxation in our DFT code, with the learned potential PET-MAD choosing the steps, 4 runs (72 to 77 atoms): 38 to 132 s each on 16 vCPUs (AMD EPYC, Intel Xeon).", "r²SCAN+rVV10 single point in our DFT code, with a search for lower electronic states, 7 runs (72 to 77 atoms): 91 to 312 s each on 16 vCPUs (AMD EPYC, Intel Xeon).", "r²SCAN+rVV10 relaxation of a molecule in our DFT code, with the learned potential PET-MAD choosing the steps (5 atoms): 16 s on 8 vCPUs (AMD EPYC).", "r²SCAN+rVV10 single point of a molecule in our DFT code, with a search for lower electronic states (5 atoms): 24 s on 8 vCPUs (AMD EPYC).", "r²SCAN+rVV10 search for saddles and their ends in our DFT code, with the learned potential PET-MAD choosing the steps (77 atoms): 1,397 s on 16 vCPUs (AMD EPYC).", "rev-vdW-DF2 single point of a molecule in our DFT code, with a search for lower electronic states (5 atoms): 12 s on 8 vCPUs (AMD EPYC).", "RPBE single point of a molecule in our DFT code, with a search for lower electronic states (5 atoms): 10 s on 8 vCPUs (AMD EPYC).", "HSE06-D3(BJ) single point of a molecule in our DFT code, with a search for lower electronic states (5 atoms): 21 s on 8 vCPUs (AMD EPYC).", "ωB97M-V single point of a molecule in our DFT code, with a search for lower electronic states (5 atoms): 65 s on 8 vCPUs (AMD EPYC).", "rev-vdW-DF2 single point in our DFT code, with a search for lower electronic states (72 atoms): 89 s on 16 vCPUs (AMD EPYC).", "RPBE single point in our DFT code, with a search for lower electronic states (72 atoms): 57 s on 16 vCPUs (Intel Xeon).", "HSE06-D3(BJ) single point in our DFT code, with a search for lower electronic states (72 atoms): 16 s on one H200.", "ωB97M-V single point in our DFT code, with a search for lower electronic states (72 atoms): 36 s on one H200.", "rev-vdW-DF2 single points on 3 structures in our DFT code, with a search for lower electronic states (77 atoms): 238 s on 16 vCPUs (AMD EPYC).", "RPBE single points on 3 structures in our DFT code, with a search for lower electronic states (77 atoms): 179 s on 16 vCPUs (AMD EPYC).", "HSE06-D3(BJ) single points on 3 structures in our DFT code, with a search for lower electronic states (77 atoms): 1,933 s on 16 vCPUs (Intel Xeon).", "ωB97M-V single points on 3 structures in our DFT code, with a search for lower electronic states (77 atoms): 6,269 s on 16 vCPUs (Intel Xeon).", "r²SCAN+rVV10 force constants by finite differences in our DFT code, 4 runs (72 to 77 atoms): 282 to 1,182 s each on 16 vCPUs (AMD EPYC, Intel Xeon).", "r²SCAN+rVV10 force constants by finite differences in our DFT code (5 atoms): 164 s on 8 vCPUs (AMD EPYC 9755)."]}